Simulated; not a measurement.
{"formula": "YPtSb", "space_group": "F-43m", "property": "relaxed structure and ground state", "method": {"name": "r²SCANh", "program": "dft", "in_general": "The crystal is relaxed with density functional theory in a plane-wave PAW code, using r²SCANh, a hybrid of r²SCAN with a tenth of exact exchange, with spin. DFT starts from a learned potential's guess (PET-MAD or PET-OMat) where that lies near the starting structure, and from the starting structure too where the guess goes far. A few collinear magnetic orders are tried wherever a moment survives, and the relaxation keeps the starting symmetry unless such an order lowers it. All this is at 0 K, for perfectly ordered crystals, without zero-point energy, spin–orbit coupling, a Hubbard U or long-range dispersion forces. Here r²SCAN relaxes each crystal first and searches its magnetic orders. r²SCANh then relaxes it again on a coarser k-mesh, and its energy is corrected to the usual mesh by the change that r²SCAN shows between the two. That leaves an error of about 2 meV per atom in an insulator, and up to 20 in a metal. Where both functionals give a crystal no moments and a gap of over 0.15 eV, and r²SCAN shows that the coarser mesh displaces its structure, that is corrected in the same way."}, "values": {"volume_Å3_per_atom": 23.62, "density_g_per_cm3": 9.51, "formation_energy_eV_per_atom": -1.439, "band_gap_eV": 0.93, "least_direct_gap_eV": 0.93, "magnetic_order": "none"}, "structure": {"cell": {"a": 6.569}, "sites": [["Y", "4a", 0, 0, 0], ["Pt", "4c", 0.25, 0.25, 0.25], ["Sb", "4b", 0.5, 0.5, 0.5]], "relaxed_in": "r²SCANh", "starting_structure": "a measured one from the Crystallography Open Database", "before_relaxation": {"space_group": "F-43m", "cell": {"a": 6.516}, "sites": [["Y", "4a", 0, 0, 0], ["Pt", "4c", 0.25, 0.25, 0.25], ["Sb", "4b", 0.5, 0.5, 0.5]]}}, "measured": ["Measured at an unlisted temperature: a = 6.516 Å (Proc. Rare Earth Res. Conf., 11th 2, 642, 1974; COD 1537831). The relaxed volume is 2.5% larger."], "notes_on_the_results": {"notes": ["Relaxed YPtSb: space group F-43m, 3 atoms in the primitive cell, 23.62 Å³ per atom, 9.51 g/cm³", "Neighbours: Y has 4 Pt at 2.84 Å and 6 Sb at 3.28 Å. Pt has 4 Y at 2.84 Å and 4 Sb at 2.84 Å. Sb has 4 Pt at 2.84 Å and 6 Y at 3.28 Å.", "Formation energy: −1.439 eV per atom, from hcp Y (space group P6_3/mmc, ferromagnetic in the lowest state that our search found in r²SCANh, unlike the real metal; the moments lower it by about 75 meV per atom), fcc Pt (space group Fm-3m, ferromagnetic in the lowest state that our search found in r²SCANh, unlike the real metal) and rhombohedral Sb (space group R-3m).", "Magnetism: no moments. No lower state with moments came from a search in r²SCAN, or from a start with high spins in r²SCANh.", "r²SCAN had relaxed the crystal to 23.79 Å³ per atom.", "Band gap (r²SCANh): 0.93 eV, direct, at Γ. On this structure r²SCAN's gap is 0.51 eV, and direct."]}, "run_times": {"this_calculation": ["r²SCAN single point, 4 runs (3 atoms): from 4 s (5×5×5 k-mesh, spin-polarised) to 5 s (8×8×8 k-mesh) on 4 vCPUs (Intel Xeon), summing to 17 s.", "r²SCAN relaxation (3 atoms, 7×7×7 k-mesh, 4 steps): 4 s on 4 vCPUs (Intel Xeon).", "r²SCANh single point, 3 runs (3 atoms): from 5 s (6×6×6 k-mesh) to 16 s (5×5×5 k-mesh, spin-polarised) on 16 vCPUs (AMD EPYC), summing to 33 s.", "r²SCANh single point (3 atoms, 5×5×5 k-mesh, spin-polarised): 33 s on 16 vCPUs (AMD EPYC).", "r²SCANh relaxation (3 atoms, 5×5×5 k-mesh, 4 steps): 10 s on 16 vCPUs (AMD EPYC).", "r²SCAN single point with band energies, 2 runs (3 atoms, 7×7×7 k-mesh): 5 s (bands at 72 k-points) and 7 s (bands at 2 k-points) on 4 vCPUs (Intel Xeon).", "Together these used 22 vCPU-minutes."]}}